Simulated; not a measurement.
{"formula": "CsRbPtH2", "space_group": "R3m", "property": "point defect", "of": {"defect": "H vacancy", "site": ["H", "3a", 0, 0, 0.8348]}, "method": {"name": "HSE06 supercell at one k-point, with the atoms held where r²SCAN+rVV10 left them after a search in PBEsol, and corrected for its size", "program": "VASP 6.6.1, with our DFT code for the band gap and the permittivities, and pydefect 0.10.1 for the correction"}, "notes": ["Charges from +3 to −1 were calculated, in a supercell of 50 atoms whose images lie 10.7 Å apart. There, at one mean-value k-point, away from Γ, VASP relaxed eleven defect structures with PBEsol, and then, with r²SCAN+rVV10, the best at each charge that the defect held. A relaxation stops, often at its first step in the second functional, once it is predicted to gain under 4 meV more in the first or 8 meV in the second, and that gain is counted. One that runs out of steps may have up to 50 meV left. The size correction (after Kumagai and Oba) uses a static permittivity of 5.5 to 5.9 by axis. Of two sites it is on the one that is lowest at a charge of +1, by 0.09 eV in PBEsol. Its other charges were started only there, and on another site its levels may differ.", "Only the nearest neighbours are listed, so longer bonds may be left out.", "The remaining notes are on the crystal's structure and ground state.", "The gap in r²SCAN+rVV10 is typically 20 to 30% too narrow, by our tests.", "With spin–orbit coupling a gap in r²SCAN+rVV10 is usually too narrow, so it needn't be nearer the real one than the gap without."], "caution": "Some of these results are doubtful; see the notes after them.", "values": {"host_band_gap_eV": 3.23, "stable_charges": [1, 0, -1], "transition_levels": [{"charges": "+1/0", "above_valence_band_eV": 1.42, "below_conduction_band_eV": 1.81}, {"charges": "0/-1", "above_valence_band_eV": 3.14, "below_conduction_band_eV": 0.09}]}, "structure": {"cell": {"a": 5.33, "c": 17.868}, "sites": [["Cs", "3a", 0, 0, 0], ["Rb", "3a", 0, 0, 0.4905], ["Pt", "3a", 0, 0, 0.7427], ["H", "3a", 0, 0, 0.6494], ["H", "3a", 0, 0, 0.8348]], "relaxed_in": "r²SCAN+rVV10", "starting_structure": "a calculated one from the Open Quantum Materials Database"}, "ground_state": {"method": "r²SCAN+rVV10", "program": "our DFT code", "energy_above_hull_meV_per_atom": 24, "magnetic_order": "none"}, "notes_on_the_results": {"notes": ["VASP then ran HSE06 on three of the defect's structures and on the perfect cell, with the atoms held. Those are the states that were stable in r²SCAN or might become so, and the hybrid hasn't tested any other charge. The valence-band top is the perfect cell's highest level, moved by r²SCAN's step from its k-point to the true top, and the gap of 3.2 eV is HSE06's by our DFT code. These values leave out spin–orbit coupling, which narrows the ground state's gap by 0.45 eV.", "As the Fermi level rises through the gap, the defect's charge goes from +1 to 0, then −1. (+1/0) lies 1.42 eV above the valence-band top and 1.81 eV below the conduction-band bottom. (0/−1) lies 3.14 eV above the valence-band top and 0.09 eV below the conduction-band bottom.", "Counting from the valence-band top, the study from r²SCAN+rVV10's energies, in the same gap, has (+1/0) at 1.23 eV; (0/−1) at 2.96 eV.", "At a charge of +1, one H atom nearby moves 1.5 Å, to lie between two empty sites, and then has 1 Pt at 1.55 Å. At a charge of 0, with one unpaired electron and 65% of the atoms' spin on one Pt, its nearest Pt (at first 1.65 Å away) moves about 0.15 Å inwards. At a charge of −1, its nearest Pt (at first 1.65 Å away) moves by under 0.05 Å on average.", "The level (0/−1) lies so near the conduction-band bottom that the charge −1 may not be stable. In such a compound of Pt, HSE06's gap may be too wide as well as too narrow, and the levels' depths err with it."], "on_the_method": {"known_error": "This sort of defect wasn't checked systematically, but donors' levels deeper than 0.1 eV were 0.3 eV from measured ones on average, and anion vacancies' 0.5 eV."}}, "run_times": {"this_property": ["Our DFT code, r²SCAN single point, 2 runs (5 atoms): 4 s (108 k-points) and 7 s (245 k-points) on 4 vCPUs (AMD EPYC).", "Our DFT code, r²SCAN single point with band energies, 4 runs (5 atoms): from 4 s (196 k-points, bands at 4 k-points) to 8 s (108 k-points, bands at 38 k-points) on 4 vCPUs (AMD EPYC), summing to 27 s.", "Our DFT code, HSE06 single point with band energies, 2 runs (5 atoms, 108 k-points): 18 s (bands at 1 k-point) and 50 s (bands at 2 k-points) on 16 vCPUs.", "Our DFT code, r²SCAN DFPT Γ-point phonons, permittivity and Born charges with their ground state (5 atoms, 100 k-points, further k-points of its own for the field's response): 19 s on 4 vCPUs (AMD EPYC).", "pydefect, finite-size charge corrections, 12 runs: 1 to 3 s each on 4 vCPUs, summing to 26 s.", "Its runs, timed or not, include those on the perfect crystal, and the semilocal search for the defect's structures."]}}